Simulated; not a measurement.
{"formula": "Fe2Co3Ga", "space_group": "P-3m1", "property": "magnetic ground state among collinear orders", "method": {"name": "r²SCAN", "program": "dft", "known_error": "On metals of V to Ni other than oxides and halides in our tests, it told rightly whether a magnet has a net moment or is an antiferromagnet in 82 of 96, made strong magnets' net moments 14% too large on average, and gave moments to 13 of 22 that have no magnetic order. Its competing phases and elements may have used one too. Put on one zero, their energies agreed within 0.13 meV per atom in nine of ten, but about one magnetic run in fifty ended in another state."}, "notes": ["The moments are spins alone, and a site's is that within a sphere whose radius is about 0.4 of its atom's shortest bond.", "A label such as Fe1 counts that element's sites, in the structure's order.", "The polarisation is averaged over about 0.1 eV.", "Moments that are too large can reverse the polarisation's sign, as they do in iron.", "In our tests r²SCAN made most magnetic metals' net moments too large, a few by over half. A weak moment can be several times too large, and even a large one may not be real."], "caution": "Some of these results are doubtful; see the notes after them.", "structure": {"cell": {"a": 4.011, "c": 9.839}, "sites": [["Fe", "1a", 0, 0, 0], ["Fe", "1b", 0, 0, 0.5], ["Fe", "2d", "1/3", "2/3", 0.169], ["Co", "2c", 0, 0, 0.2455], ["Co", "2d", "1/3", "2/3", 0.4168], ["Co", "2d", "1/3", "2/3", 0.9212], ["Ga", "2d", "1/3", "2/3", 0.6665]], "relaxed_in": "r²SCAN", "starting_structure": "a calculated one from the Alexandria database"}, "values": {"magnetic_order": "ferromagnetic", "kind_of_order_is_decided_in_this_method": true, "net_moment_μB_per_formula_unit": 10.02, "magnetisation_T": 1.7, "site_moments_μB": {"Fe1": 3.04, "Fe2": 2.96, "Fe3": 3.0, "Co1": 1.57, "Co2": 1.37, "Co3": 1.77, "Ga": -0.07}, "spin_polarisation_at_fermi_level_percent": 68, "list_of_orders": [{"order": "parallel spins", "energy_meV_per_magnetic_atom": 0}, {"order": "spins opposed in none of the Co1–Fe1 pairs at 2.42 Å, none of the Co1–Fe3 pairs at 2.43 Å, all of the Co2–Fe3 pairs at 2.44 Å, none of the Co3–Fe3 pairs at 2.44 Å and none of the Co2–Fe2 pairs at 2.46 Å", "energy_meV_per_magnetic_atom": 112}, {"order": "spins opposed in none of the Co1–Fe1 pairs at 2.42 Å, none of the Co1–Fe3 pairs at 2.43 Å, none of the Co2–Fe3 pairs at 2.44 Å, none of the Co3–Fe3 pairs at 2.44 Å and all of the Co2–Fe2 pairs at 2.46 Å", "energy_meV_per_magnetic_atom": 153}, {"order": "spins opposed in all of the Co1–Fe1 pairs at 2.42 Å, none of the Co1–Fe3 pairs at 2.43 Å, none of the Co2–Fe3 pairs at 2.44 Å, all of the Co3–Fe3 pairs at 2.44 Å and none of the Co2–Fe2 pairs at 2.46 Å", "energy_meV_per_magnetic_atom": 224}]}, "ground_state": {"method": "r²SCAN", "program": "dft", "energy_above_hull_meV_per_atom": 0}, "notes_on_the_results": {"notes": ["By their coarse meshes of k-points, the list's energies can be several meV off.", "This is the lowest state found from 51 collinear starts. The list's distances and energies, per Fe or Co atom, are from rougher runs with fewer k-points, on the structure relaxed from parallel spins. With the two compared states relaxed and with the full k-points, the best other state lies 108 meV per Fe or Co atom higher. The list leaves out further states, from +188 up.", "The minority spin has a gap of 0.34 eV, with the Fermi level within 0.05 eV of its lower edge."]}}